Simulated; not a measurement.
{"material": "amorphous Zr₄₄Hf₃₇Ta₁₉ oxide", "nominal_atomic_percent": {"Hf": 11.95, "O": 67.69, "Ta": 6.14, "Zr": 14.22}, "how_its_cells_were_made": "The learned potential PET-MAD-S 1.6 cooled 6 melts of about 100 atoms (starting temperature 4000 to 4500 K) at 89 to 290 K/ps, with its pressure corrected to DFT's, to 45% of their starting temperature, and then to 300 K in a few ps. VASP, in r²SCAN+rVV10 without spin, then relaxed each glass's atoms and volume at 0 K. Springs kept the hot anions from pairing. So fast a quench leaves more disorder than a real glass has, and the composition may really crystallise or unmix.", "cells": 6, "density": {"method": "The volume that VASP's r²SCAN+rVV10 gave after the learned potential's quench.", "known_error": "It was 4% from the measured density (root mean square) in 45 oxide glasses and dense films.", "g_per_cm3": 7.57}, "thermal_conductivity": {"method": "Calculated by the harmonic theory of Allen and Feldman, in r²SCAN+rVV10 without spin, by our plane-wave PAW DFT code. That relaxed each cell's atoms again at its volume, to 0.003 eV/Å, and found its force constants by perturbation theory, at 500 eV and Γ. They were interpolated to 4×4×4 wavevectors, with the long-ranged forces of the Born charges. A mode's diffusivity sums its couplings to the others by the heat flux, and we gave that sum's delta function a Gaussian's standard deviation of 1.1 to 1.2 meV, which is four spacings of the lower half of the modes. The modes have Bose–Einstein statistics, and the structure is frozen at every temperature. Anharmonicity, the long free paths of sound waves, any electrons' heat and a film's interfaces are left out.", "known_error": "It usually reads low, and it failed its check on films. For about 55 bulk oxide glasses at room temperature, it gave a median 0.8 of the measured value, and 0.65 to 1.1 for eight in ten. About a quarter of those were measured as diffusivities, which we multiplied by our own heat capacities. For 19 oxide and nitride films the median was 0.8 too, but that range was 0.5 to 1.6, and it predicted the changes between one laboratory's films no better than assuming none. In–Zn and In–Ga–Zn oxides read 0.45 to 0.75, and no oxide of Hf or Zr could be checked. Other temperatures are nearly unchecked, and the cold values can be much lower still, as Si₃N₄'s was at 100 K.", "numerical_tests": "In tests on three to fourteen oxide cells each, other k-points, a higher cutoff or HSE06 moved the value at 300 K by under 2%. Twice the atoms moved Al₂O₃'s by 2%, and SiO₂'s by −1 ± 8%. VASP's force constants, with our own sum, agreed within 3% in two cells.", "cautions": ["Some of these results are doubtful; see the notes after them."], "at_300_k_w_per_m_k": 0.901, "its_standard_error_over_the_cells": 0.01, "by_cell_at_300_k_w_per_m_k": {"1": 0.925, "2": 0.882, "3": 0.963, "4": 0.878, "5": 0.89, "6": 0.866}, "thermal_diffusivity_at_300_k_mm2_per_s": 0.357, "by_temperature_w_per_m_k": {"100 K": 0.434, "150 K": 0.609, "200 K": 0.739, "250 K": 0.833, "300 K": 0.901, "400 K": 0.985, "500 K": 1.03, "600 K": 1.06}, "notes_on_the_results": {"cautions": ["In cells 2, 3 and 4, some interpolated modes away from Γ are imaginary, and are left out."]}}, "minimum_thermal_conductivity": {"method": "Cahill and Pohl's formula, for comparison, with the speeds of sound from Voigt's averages of VASP's r²SCAN+rVV10 elastic constants. For those a learned potential proposed how the ions follow a strain.", "known_error": "For about 75 oxides and nitrides, the value at 300 K was a median 1.0 times the measured one, and 0.7 to 1.6 for eight in ten. Such cells' Young's moduli average about a fifth under the measured ones, so the speeds are probably a tenth low.", "longitudinal_and_transverse_speeds_km_per_s": [5.0, 2.6], "at_300_k_w_per_m_k": 0.95, "at_high_temperature_w_per_m_k": 1.1}, "thermodynamics": {"method": "Our harmonic sums over the same r²SCAN+rVV10 modes of our DFT code, at constant volume.", "known_error": "They weren't checked against measurements. They leave out anharmonicity, expansion, the glass transition and the configurational entropy.", "heat_capacity_j_per_g_k": {"100 K": 0.135, "150 K": 0.205, "200 K": 0.261, "250 K": 0.303, "300 K": 0.333, "400 K": 0.372, "500 K": 0.394, "600 K": 0.408}, "vibrational_entropy_at_300_k_j_per_k_and_mole_of_atoms": 19.5, "zero_point_energy_mev_per_atom": 69.0}, "vibrations": {"method": "Our sums over the same harmonic r²SCAN+rVV10 modes and Allen–Feldman diffusivities of our DFT code, with the cells pooled. A participation ratio is 1 where all atoms share a mode's energy equally.", "known_error": "They weren't checked against measurements. In four cells of various glasses, VASP's wavenumbers agreed within about 5 cm⁻¹ (root mean square). So small a cell describes the lowest band poorly, and overstates a localised mode's participation ratio.", "columns": ["per cent of the modes", "their mean diffusivity in mm²/s", "per cent of the conductivity at 300 K", "their mean participation ratio at Γ", "per cent of the infrared intensity at Γ, by the Born charges of every cell"], "by_wavenumber_per_cm": {"0 to 50": [1.6, 0.963, 5.6, 0.19, 0.1], "50 to 100": [6.9, 0.522, 13.2, 0.24, 0.8], "100 to 150": [9.4, 0.414, 14.0, 0.27, 1.6], "150 to 200": [8.7, 0.378, 11.5, 0.35, 3.2], "200 to 250": [8.8, 0.331, 9.8, 0.38, 6.4], "250 to 300": [8.0, 0.313, 8.1, 0.41, 10.6], "300 to 350": [7.3, 0.305, 6.8, 0.39, 13.5], "350 to 400": [7.0, 0.306, 6.1, 0.37, 14.4], "400 to 450": [7.1, 0.305, 5.8, 0.35, 11.5], "450 to 500": [7.1, 0.293, 5.2, 0.34, 10.9], "500 to 550": [6.2, 0.285, 4.0, 0.31, 8.0], "550 to 600": [5.4, 0.294, 3.3, 0.28, 5.7], "600 to 650": [4.3, 0.293, 2.4, 0.27, 4.5], "650 to 700": [3.2, 0.302, 1.6, 0.28, 2.7], "700 to 750": [3.3, 0.289, 1.4, 0.25, 2.1], "750 to 800": [2.7, 0.222, 0.8, 0.2, 1.5], "800 to 850": [1.6, 0.146, 0.3, 0.1, 1.1], "850 to 900": [1.0, 0.056, 0.1, 0.06, 0.8], "900 to 950": [0.4, 0.068, 0.0, 0.04, 0.6]}}, "dielectric_response": {"method": "Perturbation theory in r²SCAN+rVV10 by our DFT code, on a shifted 2×2×2 mesh, with the ions' part from the harmonic modes at Γ. One soft mode can dominate that part in a cell, so these are medians over every cell.", "known_error": "These weren't themselves checked against measurements. In 356 oxide cells both constants were a median 2% above those of a method in VASP, whose static constant erred by about 25% against measured oxides. That one was 1.6 to 1.8 times too high for five of nine films with much La or Zr, and only 0.4 to 0.6 of the four highest measured constants, those of Nb₂O₅, SrTa₂O₆, LaLuO₃ and a bismuth borate.", "electronic_dielectric_constant": 4.56, "static_dielectric_constant": 22.3, "mean_born_charges_e": {"Hf": 5.11, "O": -2.54, "Ta": 5.86, "Zr": 5.24}}, "notes_on_the_results": {"remarks": ["1 of the 6 melts showed Bragg peaks at first, and ended amorphous only when cooled again, faster."]}, "run_times": ["r²SCAN+rVV10 relaxation, perturbation theory with a field and Allen–Feldman sums in our DFT code, 6 runs (99 to 102 atoms): 630 to 771 s each on 16 vCPUs (AMD EPYC)."]}